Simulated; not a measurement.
{"formula": "TiFe2Rh", "space_group": "F-43m", "property": "magnetic ground state among collinear orders", "method": {"name": "r²SCAN", "program": "dft", "known_error": "On metals of V to Ni other than oxides and halides in our tests, it told rightly whether a magnet has a net moment or is an antiferromagnet in 82 of 96, made strong magnets' net moments 14% too large on average, and gave moments to 13 of 22 that have no magnetic order. Its competing phases and elements may have used any of our builds. Put on one zero, their energies agreed within 0.13 meV per atom in nine of ten, but about one magnetic run in fifty ended in another state."}, "notes": ["The moments are spins alone, and a site's is that within a sphere whose radius is about 0.4 of its atom's shortest bond.", "A label such as Fe1 counts that element's sites, in the structure's order.", "The polarisation is averaged over about 0.1 eV.", "Moments that are too large can reverse the polarisation's sign, as they do in iron.", "r²SCAN puts the magnetic metals Cr, Fe and Co too low in energy beside many of their compounds, so one that has been made can seem unstable, most of all where that element is among its competing phases.", "In our tests r²SCAN made most magnetic metals' net moments too large, a few by over half. A weak moment can be several times too large, and even a large one may not be real."], "caution": "Some of these results are doubtful; see the notes after them.", "structure": {"cell": {"a": 5.959}, "sites": [["Ti", "4a", 0, 0, 0], ["Fe", "4b", 0.5, 0.5, 0.5], ["Fe", "4c", 0.25, 0.25, 0.25], ["Rh", "4d", 0.75, 0.75, 0.75]], "relaxed_in": "r²SCAN", "starting_structure": "a calculated one from the Open Quantum Materials Database"}, "values": {"magnetic_order": "ferrimagnetic", "kind_of_order_is_decided_in_this_method": true, "net_moment_μB_per_formula_unit": 4.87, "magnetisation_T": 1.07, "site_moments_μB": {"Ti": -0.54, "Fe1": 3.17, "Fe2": 2.19, "Rh": 0.57}, "spin_polarisation_at_fermi_level_percent": 42, "list_of_orders": [{"order": "parallel spins on Fe1 and Fe2 with Ti opposed", "energy_meV_per_magnetic_atom": 0}, {"order": "spins opposed in 1/4 of the Fe1–Fe2 pairs at 2.58 Å, none of the Fe2–Fe2 pairs at 4.21 Å and 1/4 of the Fe1–Fe2 pairs at 4.94 Å", "energy_meV_per_magnetic_atom": 165}, {"order": "spins opposed in 1/4 of the Fe1–Fe2 pairs at 2.58 Å, half of the Fe2–Fe2 pairs at 4.21 Å and 7/12 of the Fe1–Fe2 pairs at 4.94 Å", "energy_meV_per_magnetic_atom": 191}, {"order": "spins opposed in all of the Fe1–Fe2 pairs at 2.58 Å, none of the Fe2–Fe2 pairs at 4.21 Å and all of the Fe1–Fe2 pairs at 4.94 Å", "energy_meV_per_magnetic_atom": 543}]}, "ground_state": {"method": "r²SCAN", "program": "dft", "energy_above_hull_meV_per_atom": 62}, "notes_on_the_results": {"notes": ["By their coarse meshes of k-points, the list's energies can be several meV off.", "This is the lowest state found from 16 collinear starts. The list's distances and energies, per Fe, are from rougher runs with fewer k-points, on the structure relaxed from parallel spins. With the two compared states relaxed and with the full k-points, the best other state of short period whose large spins aren't parallel (spins opposed in 1/4 of the Fe1–Fe2 pairs at 2.58 Å, half of Fe2–Fe2 at 4.21 Å and 3/4 of Fe1–Fe2 at 4.94 Å) lies 196 meV per Fe higher. An order that turns over less often, as with two layers up and two down, or unevenly, as with one spin in four, lies closer to parallel spins, at +165 meV per Fe in the rougher runs, but isn't counted as the best other state. The list leaves out further states, from +205 up."]}}